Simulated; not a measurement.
{"formula": "Rb2NiF6", "space_group": "Fm-3m", "property": "electronic permittivity and Born charges", "method": {"name": "HSE06 perturbation theory, with the ions held, on the structure from r²SCAN+U (U = 2.4 eV on Ni)", "program": "dft", "known_error": "In our tests of HSE06 on 19 crystals without moments, the electronic permittivity was typically 2% from the measured one, and at worst 35% too low."}, "notes": ["The indices and the reflectance, at normal incidence, hold well below the gap and above the vibrations, and the polarisability is by Clausius and Mossotti's relation.", "Tensors have x along a and y in the plane of a and b, and a Born tensor is that of the atom at its site's listed position, with a row for each direction of the field.", "The structure's stability wasn't tested in HSE06.", "The remaining notes are on the crystal's structure and ground state.", "In a compound of low-spin Fe, Co or Ni without moments, the gap in r²SCAN+U can be too wide as well as too narrow."], "structure": {"cell": {"a": 8.408}, "sites": [["Rb", "8c", 0.25, 0.25, 0.25], ["Ni", "4a", 0, 0, 0], ["F", "24e", 0.2117, 0, 0]], "relaxed_in": "r²SCAN+U (U = 2.4 eV on Ni)", "starting_structure": "a measured one from the Crystallography Open Database"}, "values": {"electronic_permittivity": 2.21, "refractive_index": 1.49, "principal_refractive_indices": [1.486, 1.486, 1.486], "birefringence": 0.0, "reflectance_below_the_gap": 0.038, "electronic_polarisability_Å3_per_formula_unit": 10.2, "electronic_permittivity_tensor": [[2.21, 0, 0], [0, 2.21, 0], [0, 0, 2.21]], "born_charges_e": [{"site": "Rb", "mean": 1.23}, {"site": "Ni", "mean": 2.25}, {"site": "F", "mean": -0.78, "tensor": [[-1.31, 0, 0], [0, -0.52, 0], [0, 0, -0.52]]}]}, "ground_state": {"method": "r²SCAN+U", "program": "dft", "energy_above_hull_meV_per_atom": 0, "magnetic_order": "none"}, "run_times": {"this_property": ["HSE06 single point (9 atoms, 16 k-points): 5 s on 16 vCPUs (AMD EPYC).", "HSE06 DFPT permittivity and Born charges with their ground state (9 atoms, 16 k-points, further k-points of its own for the field's response): 16 s on 16 vCPUs (AMD EPYC).", "Together these used 5.6 vCPU-minutes."]}}